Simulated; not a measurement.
{"formula": "Sc3Zr3RhTe2", "space_group": "P-62m", "property": "relaxed structure and formation energy", "method": {"name": "r²SCAN", "program": "dft", "known_error": "On compounds other than oxides and halides in our tests, it missed measured formation enthalpies by 0.06 eV per atom and volumes by 1.6% on average. Its competing phases and elements may have used any of our builds. Put on one zero, their energies agreed within 0.13 meV per atom in nine of ten, but about one magnetic run in fifty ended in another state."}, "notes": ["A learned potential took the relaxation's first steps, and DFT finished it. No distortion of lower symmetry was looked for, except any that an order of spins or orbitals brings, so the crystal may be unstable against one.", "The values with spin–orbit coupling rest on a further run, with no atom moved and the spins started along c. All the others leave it out.", "The hull is built from a list of measured and predicted phases of these elements, in the same method. Most of those were relaxed by a learned potential and then loosely by DFT, which in a few left the potential's cell as it was.", "In our tests the cohesive energies of 22 transition metals missed by 0.4 eV per atom on average, and a compound carries its elements' errors in proportion.", "The states at the Fermi level are averaged over about 0.1 eV.", "Our list of phases has no other structure of this formula, so none was compared."], "caution": "Some of these results are doubtful; see the notes after them.", "values": {"formation_energy_eV_per_atom": -0.767, "energy_above_hull_meV_per_atom": 68, "cohesive_energy_eV_per_atom": 5.12, "band_gap_eV": 0.0, "states_at_fermi_level_per_eV_per_atom": 0.83, "unenhanced_sommerfeld_coefficient_mJ_per_K2_per_mol_of_atoms": 1.95, "density_g_per_cm3": 6.6, "volume_Å3_per_atom": 21.43, "magnetic_order": "ferromagnetic", "kind_of_order_is_decided_in_this_method": false, "net_moment_μB_per_formula_unit": 1.02, "formation_energy_with_spin_orbit_eV_per_atom": -0.762, "band_gap_with_spin_orbit_eV": 0.0, "states_at_fermi_level_with_spin_orbit_per_eV_per_atom": 0.83, "dimensions_of_bonding": 3, "is_polar": false, "nearest_neighbours_Å": {"Sc–Rh": 2.64, "Zr–Te": 3.0}, "neighbours": {"Sc": "2 Rh at 2.64 Å (88° apart), 2 Te at 3.01 Å, 4 Sc (2 at 3.28 and 2 at 3.66 Å) and 6 Zr at 3.30 Å", "Zr": "4 Te at 3.00 Å, 1 Rh at 3.16 Å, 6 Sc at 3.30 Å and 2 Zr at 3.66 Å", "Rh": "6 Sc at 2.64 Å and 3 Zr at 3.16 Å", "Te": "6 Zr at 3.00 Å and 3 Sc at 3.01 Å"}, "shortest_distances_of_other_pairs_Å": {"Rh–Rh": 3.66}, "lowest_mixture_of_other_formulas": [{"formula": "ScTe", "space_group": "P6_3/mmc", "share_of_atoms": 0.444, "formation_energy_eV_per_atom": -1.342, "structure_is_from": "the Materials Project"}, {"formula": "Zr", "share_of_atoms": 0.333}, {"formula": "ScRh", "space_group": "Pm-3m", "share_of_atoms": 0.222, "formation_energy_eV_per_atom": -1.075, "structure_is_from": "the Materials Project"}], "energy_above_that_mixture_meV_per_atom": 68}, "structure": {"cell": {"a": 7.8, "c": 3.661}, "sites": [["Sc", "3f", 0.243, 0, 0], ["Zr", "3g", 0.5954, 0, 0.5], ["Rh", "1b", 0, 0, 0.5], ["Te", "2c", "1/3", "2/3", 0]], "relaxed_in": "r²SCAN", "before_relaxation": {"source": "a calculated one from the Open Quantum Materials Database", "space_group": "P-62m", "cell": {"a": 7.812, "c": 3.658}, "sites": [["Sc", "3f", 0.2444, 0, 0], ["Zr", "3g", 0.5959, 0, 0.5], ["Rh", "1b", 0, 0, 0.5], ["Te", "2c", "1/3", "2/3", 0]]}}, "notes_on_the_results": {"notes": ["Through its 4 Te, Zr shares edges with 6 Zr, and corners with 8 Zr (Zr–Te–Zr 133°). That count leaves out Sc and Rh.", "The formation energy is relative to hcp Sc (ferromagnetic in r²SCAN, unlike the real metal; the moments lower that metal by about 40 meV per Sc atom), ω-Zr (lower in r²SCAN than its usual form), fcc Rh and trigonal Te.", "The magnetic order is undecided, since the lowest states are too close to rank with confidence. DFT often gives a metal weak moments that the real one lacks, so this one's may not be real."]}, "run_times": {"relaxation_and_ground_state": ["The learned potential PET-MAD, first guess at the structure, which DFT may not use (9 atoms): 9 s on 4 vCPUs (AMD EPYC).", "r²SCAN single point, 8 runs (9 atoms): from 12 s (250 k-points, light settings) to 40 s (250 k-points, spin-polarised, light settings) on 4 vCPUs, summing to 3.9 min.", "r²SCAN single point, 3 runs (spin-polarised): from 12 s (18 atoms, 5×5×5 k-mesh, light settings) to 26 s (9 atoms, 250 k-points, light settings) on 16 vCPUs (AMD EPYC), summing to 53 s.", "r²SCAN relaxation (9 atoms, 250 k-points, 4 steps): 28 s on 4 vCPUs (Intel Xeon).", "r²SCAN relaxation (9 atoms, 686 k-points, 4 steps): 14 s on 16 vCPUs (AMD EPYC).", "r²SCAN single point with band energies (9 atoms, 686 k-points, bands at 132 k-points, spin-polarised): 31 s on 16 vCPUs (AMD EPYC).", "r²SCAN single point with density of states (9 atoms, 128 k-points, 1,024-point k-mesh for the density of states, spin-polarised): 17 s on 16 vCPUs (AMD EPYC).", "r²SCAN+SOC single point with density of states (9 atoms, 128 k-points, 1,024-point k-mesh for the density of states): 41 s on 16 vCPUs (AMD EPYC).", "Together these used 59 vCPU-minutes."]}}